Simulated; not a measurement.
{"formula": "C4H6O6", "space_group": "P-1", "property": "refractive index and optical absorption", "method": {"name": "r²SCAN+rVV10 by independent particles, moved to HSE06's gap, without excitons, local fields, phonons or spin–orbit coupling", "program": "dft", "known_error": "In our tests on three crystals of molecules or rare-gas atoms the refractive index was 6 to 9% too high, partly because their relaxed cells are denser than the measured ones."}, "notes": ["Local fields, which are strong in a molecule or a molecular ion, would lower the index most along its bonds, and can halve the birefringence, though they hardly changed a carbonate's.", "The onsets rest on HSE06's gap, which is too narrow in such crystals, and leave out excitons, which lower a real edge and so take back much of that error, or reverse it. In our two tests, that gap lay 0.3 and 0.4 eV above the measured edge of absorption.", "The remaining notes are on the crystal's structure and ground state.", "In a crystal of molecules, the gap in r²SCAN+rVV10 was typically 35 to 45% narrower than by G₀W₀ in our tests."], "structure": {"cell": {"a": 4.773, "b": 6.306, "c": 9.016, "alpha": 75.2, "beta": 89.53, "gamma": 78.42}, "sites": [["C", "2i", 0.0582, 0.2965, 0.3068], ["C", "2i", 0.0678, 0.8147, 0.8048], ["C", "2i", 0.1758, 0.1017, 0.1028], ["C", "2i", 0.1824, 0.6071, 0.6037], ["H", "2i", 0.0888, 0.5766, 0.1553], ["H", "2i", 0.1421, 0.9617, 0.7354], ["H", "2i", 0.2053, 0.1642, 0.3889], ["H", "2i", 0.4542, 0.6251, 0.8559], ["H", "2i", 0.4667, 0.693, 0.4615], ["H", "2i", 0.4599, 0.1034, 0.8749], ["O", "2i", 0.1826, 0.1771, 0.9631], ["O", "2i", 0.213, 0.4566, 0.2319], ["O", "2i", 0.2545, 0.4058, 0.615], ["O", "2i", 0.2785, 0.6662, 0.9083], ["O", "2i", 0.3024, 0.7618, 0.5177], ["O", "2i", 0.3748, 0.9476, 0.1874]], "relaxed_in": "r²SCAN+rVV10", "starting_structure": "a measured one from the Crystallography Open Database"}, "values": {"refractive_index_at_long_wavelengths": 1.61, "electronic_permittivity": 2.6, "refractive_index_at_589_nm": 1.63, "refractive_index_at_589_nm_by_polarisation": {"at 38° from a": 1.54, "at 41° from c": 1.66, "at 43° from b": 1.67}, "birefringence_at_long_wavelengths": 0.121, "birefringence_at_589_nm": 0.125, "abbe_number": 64, "onset_of_direct_absorption_at_1_per_μm_eV": 5.86, "onset_above_band_gap_eV": 0.07, "onset_of_direct_absorption_at_10_per_μm_eV": 6.03, "direct_absorption_at_589_nm_per_μm": 0, "efficiency_of_an_ideal_solar_cell_0.5_μm_thick_by_direct_absorption_percent": 0.0}, "ground_state": {"method": "r²SCAN+rVV10", "program": "dft", "energy_above_hull_meV_per_atom": 125, "magnetic_order": "none"}, "notes_on_the_results": {"notes": ["Every transition is moved up by 1.31 eV, which makes the least direct gap 5.84 eV, as in HSE06. The band gap in HSE06 is 5.79 eV, and without phonons nothing is absorbed between the two.", "The transition across r²SCAN+rVV10's least direct gap, at Γ, is forbidden or nearly so: its Kane energy 2|p|²/m is under 0.01 eV. The first transition at that point whose mean Kane energy is 1 eV or more lies 2.20 eV higher.", "Some polarisation reaches 1 per μm at 5.85 eV, and at 6.56 eV all of them do, a spread of 0.72 eV. The first polarisation lies at 18° from c and the last at 37° from a, 70° apart.", "Up to 13 eV, the mean ε₂, smoothed by 0.1 eV, has 5 peaks, of which the lowest in energy and the most prominent are 0.52 at 6.1 eV, 2.0 at 8.2 eV, 2.0 at 9.0 eV and 1.7 at 10.5 eV.", "The remaining notes are on the crystal's structure and ground state.", "Its volume ends 7% smaller than in the measured structure from which it began. The calculation leaves out thermal and zero-point expansion."]}, "run_times": {"this_property": ["HSE06 single point with band energies (32 atoms, 24 k-points, bands at 7 k-points): 15 s on 16 vCPUs (AMD EPYC).", "r²SCAN+rVV10 single point with independent-particle optics (32 atoms, 72 k-points, 127 bands, k·p interpolation between the k-points): 25 s on 16 vCPUs (AMD EPYC).", "r²SCAN+rVV10 single point with independent-particle optics (32 atoms, 72 k-points, 1 k-point for the optics, 49 empty bands): 15 s on 16 vCPUs (AMD EPYC).", "Together these used 15 vCPU-minutes."]}}